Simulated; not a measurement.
{"formula": "Rb3(AsF6)Cl2", "space_group": "C2/m", "property": "refractive index and optical absorption", "method": {"name": "r²SCAN by independent particles, moved to HSE06's gap, without excitons, local fields, phonons or spin–orbit coupling", "program": "dft", "known_error": "In our tests on 54 crystals with direct gaps over 1.2 eV, it missed the refractive index measured below the gap by 3% on average, while Abbe numbers were about a quarter too high, and absorption near the edge was often only half the measured."}, "notes": ["The onsets rest on HSE06's gap, which is too narrow in such halides, and leave out excitons, which lower a real edge and so take back part of that error. In our tests on five, that gap lay from 1.5 eV under the measured edge of absorption to 0.3 above it.", "The remaining notes are on the crystal's structure and ground state.", "The gap of a halide in r²SCAN is typically 25 to 35% too narrow, by our tests."], "structure": {"cell": {"a": 15.625, "b": 7.737, "c": 4.877, "beta": 89.96}, "sites": [["Rb", "2a", 0, 0, 0], ["Rb", "4f", 0.25, 0.25, 0.5], ["As", "2d", 0, 0.5, 0.5], ["Cl", "4i", 0.1977, 0, 0.9956], ["F", "4i", 0.4005, 0, 0.3385], ["F", "8j", 0.0368, 0.3392, 0.279]], "relaxed_in": "r²SCAN", "starting_structure": "a calculated one from the Alexandria database"}, "values": {"refractive_index_at_long_wavelengths": 1.44, "electronic_permittivity": 2.07, "refractive_index_at_589_nm": 1.45, "refractive_index_at_589_nm_by_polarisation": {"along b": 1.44, "along a": 1.45, "along c": 1.46}, "birefringence_at_long_wavelengths": 0.01, "birefringence_at_589_nm": 0.012, "abbe_number": 61, "onset_of_direct_absorption_at_1_per_μm_eV": 5.15, "onset_above_band_gap_eV": 0.19, "onset_of_direct_absorption_at_10_per_μm_eV": 8.19, "direct_absorption_at_589_nm_per_μm": 0, "efficiency_of_an_ideal_solar_cell_0.5_μm_thick_by_direct_absorption_percent": 0.0}, "ground_state": {"method": "r²SCAN", "program": "dft", "energy_above_hull_meV_per_atom": 62, "magnetic_order": "none"}, "notes_on_the_results": {"notes": ["Every transition is moved up by 0.92 eV, which makes the least direct gap 4.96 eV, as in HSE06. That is also its band gap.", "The transition across r²SCAN's least direct gap, at Γ, is weak: its Kane energy 2|p|²/m is 0.18 eV, as a mean over polarisations. The first transition at that point whose mean Kane energy is 1 eV or more lies 1.95 eV higher.", "Some polarisation reaches 1 per μm at 5.01 eV, and at 5.25 eV all of them do, a spread of 0.24 eV. The first polarisation lies along b and the last nearly perpendicular to the ab plane, 90° apart.", "Up to 12 eV, the mean ε₂, smoothed by 0.1 eV, has peaks of 0.14 at 5.8 eV, 2.0 at 9.3 eV and 1.2 at 11.0 eV."]}, "run_times": {"this_property": ["HSE06 single point with band energies (12 atoms, 24 k-points, bands at 2 k-points): 10 s on 16 vCPUs (AMD EPYC).", "r²SCAN single point with independent-particle optics (12 atoms, 60 k-points, 104 bands, k·p interpolation between the k-points): 61 s on 4 vCPUs (Intel Xeon).", "r²SCAN single point with independent-particle optics (12 atoms, 60 k-points, 1 k-point for the optics, 28 empty bands): 24 s on 4 vCPUs (Intel Xeon).", "Together these used 8.3 vCPU-minutes."]}}